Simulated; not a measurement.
{"formula": "CePt2", "space_group": "Fd-3m", "property": "relaxed structure and ground state", "method": {"name": "r²SCAN+D3", "program": "dft", "in_general": "The crystal is relaxed with density functional theory in a plane-wave PAW code, using r²SCAN+D3, with spin. That is r²SCAN, a meta-GGA functional, with the D3(BJ) correction for dispersion forces. DFT starts from a learned potential's guess (PET-MAD or PET-OMat) where that lies near the starting structure, and from the starting structure too where the guess goes far. A few collinear magnetic orders are tried wherever a moment survives, and the relaxation keeps the starting symmetry unless such an order lowers it. All this is at 0 K, for perfectly ordered crystals, without zero-point energy, spin–orbit coupling or a Hubbard U. D3 adds an attraction between pairs of atoms, whose strength goes by their elements and their numbers of neighbours. It is used with Becke–Johnson damping and without its three-body term. D4 has one, but its pair terms differ too, since they depend on charges and have other fitted numbers. In the binding between layers, chains or molecules, that difference outweighed the triples in about half of 38 crystals that we compared. For some elements the pairs' strength can change abruptly with the number of neighbours, which put steps of up to 75 meV per atom in the energies of their measured crystals as we scaled the cells. Such steps turned up with Cr, Mn, Fe, Co, Ni, Ge, Mo, Tc, Ru, Pd, In, Sn, W, Re, Tl and Pb, though seldom with some of them."}, "notes": ["r²SCAN leaves the 4f electron of trivalent Ce at the Fermi level, which can make an insulator a metal. A partly filled 4f shell has several states in r²SCAN, and a calculation can end in one that is up to 0.1 eV per atom above the lowest."], "structure": {"origin_choice": 2, "cell": {"a": 7.718}, "sites": [["Ce", "8a", 0.125, 0.125, 0.125], ["Pt", "16d", 0.5, 0.5, 0.5]], "relaxed_in": "r²SCAN+D3", "starting_structure": "a calculated one from the Materials Project", "before_relaxation": {"space_group": "Fd-3m", "origin_choice": 2, "cell": {"a": 7.762}, "sites": [["Ce", "8a", 0.125, 0.125, 0.125], ["Pt", "16d", 0.5, 0.5, 0.5]]}}, "values": {"volume_Å3_per_atom": 19.16, "density_g_per_cm3": 15.32, "formation_energy_eV_per_atom": -1.107, "band_gap_eV": 0.0, "magnetic_order": "ferromagnetic", "net_spin_moment_μB_per_formula_unit": 1.0, "largest_atomic_spin_moment_μB": 1.0}, "notes_on_the_results": {"notes": ["Relaxed CePt₂: space group Fd-3m, 6 atoms in the primitive cell, 19.16 Å³ per atom, 15.32 g/cm³", "Neighbours: Ce has 12 Pt at 3.20 Å and 4 Ce at 3.34 Å. Pt has 6 Pt at 2.73 Å and 6 Ce at 3.20 Å [icosahedron].", "Formation energy: −1.107 eV per atom, from fcc Ce (space group Fm-3m) and fcc Pt (space group Fm-3m).", "Magnetism: ferromagnetic, with a net moment of 1.00 μB per formula unit (μ₀M = 0.202 T). The moments within atomic spheres, whose radii are about 0.4 of each atom's shortest bond and so grow with it, are Ce 1.00, Pt −0.05 μB.", "This is the lowest state found from seven collinear starts. On the structure relaxed from parallel spins, rougher runs with fewer k-points give the states these energies in meV per Ce, by the share of Ce–Ce pairs that are opposed: parallel, 0; 1/4 at 3.34 Å, +8.9; half at 3.34 Å, +14.7; 3/4 at 3.34 Å, +18.9; all at 3.34 Å, +28. With the full k-points, and relaxed only where that promised a gain, the best other state lies 9.1 meV per Ce higher. The list leaves out the state without moments, which lies at +253.", "Band gap (r²SCAN+D3): none, so it is a metal. The density of states at the Fermi level, averaged over about 0.1 eV, is 0.45 per eV per atom. Its spin polarisation is 33%, in favour of the majority spin."]}, "run_times": {"this_calculation": ["r²SCAN+D3 single point, 8 runs (6 atoms): from 7 s (7×7×7 k-mesh, light settings) to 44 s (1,024 k-points, spin-polarised) on 4 vCPUs (AMD EPYC), summing to 3.5 min.", "r²SCAN+D3 single point, 5 runs (spin-polarised): from 21 s (12 atoms, 256 k-points, light settings) to 3.9 min (24 atoms, 108 k-points, light settings) on 16 vCPUs, summing to 6.5 min.", "r²SCAN+D3 relaxation (6 atoms, 7×7×7 k-mesh, spin-polarised, 5 steps): 45 s on 4 vCPUs (AMD EPYC).", "r²SCAN+D3 single point with band energies (6 atoms, 1,024 k-points, bands at 72 k-points, spin-polarised): 47 s on 4 vCPUs (AMD EPYC).", "s-dftd3, D3 dispersion energies at several volumes (6 atoms): 1 s on 4 vCPUs (Intel Xeon).", "Together these used 2.1 vCPU-hours."]}}